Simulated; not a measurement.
{"formula": "BiScS2", "space_group": "R-3m", "property": "relaxed structure and formation energy", "method": {"name": "r²SCAN", "program": "our DFT code", "known_error": "On compounds other than oxides and halides in our tests, it missed measured formation enthalpies by 0.06 eV per atom and volumes by 1.6% on average. Its competing phases and elements may have used any of our builds. Put on one zero, their energies agreed within 0.13 meV per atom in nine of ten, but about one magnetic run in fifty ended in another state."}, "notes": ["A learned potential took the relaxation's first steps, and DFT finished it. No distortion of lower symmetry was looked for, except any that an order of spins or orbitals brings, so the crystal may be unstable against one.", "The values with spin–orbit coupling rest on a further run, with no atom moved. All the others leave it out. In our tests on six compounds, our DFT code and VASP differed by 0.01 eV per atom on average in the coupling's effect on the formation energy.", "The hull is built from a list of measured and predicted phases of these elements, in the same method. Most of those were relaxed by a learned potential and then loosely by DFT, which in a few left the potential's cell as it was.", "In our tests the cohesive energies of 22 transition metals missed by 0.4 eV per atom on average, and a compound carries its elements' errors in proportion.", "Without spin–orbit coupling, which lowers free atoms of Tl, Pb, Bi and Po, the cohesive energy is too high.", "The states at the Fermi level are averaged over about 0.1 eV.", "Our list of phases has no other structure of this formula, so none was compared."], "values": {"formation_energy_eV_per_atom": -1.412, "energy_above_hull_meV_per_atom": 50, "cohesive_energy_eV_per_atom": 4.47, "band_gap_eV": 0.0, "states_at_fermi_level_per_eV_per_atom": 0.14, "unenhanced_sommerfeld_coefficient_mJ_per_K2_per_mol_of_atoms": 0.33, "density_g_per_cm3": 5.34, "volume_Å3_per_atom": 24.7, "magnetic_order": "none", "formation_energy_with_spin_orbit_eV_per_atom": -1.4, "band_gap_with_spin_orbit_eV": 0.0, "states_at_fermi_level_with_spin_orbit_per_eV_per_atom": 0.16, "dimensions_of_bonding": 3, "is_polar": false, "nearest_neighbours_Å": {"Sc–S": 2.56, "Bi–S": 2.78}, "neighbours": {"Bi": "2 S at 2.78 Å (180° apart)", "Sc": "6 S at 2.56 Å and 6 Sc at 3.68 Å [ScS₆ octahedron]", "S": "3 Sc at 2.56 Å and 1 Bi at 2.78 Å"}, "shortest_distances_of_other_pairs_Å": {"Bi–Bi": 3.68}, "lowest_mixture_of_other_formulas": [{"formula": "Sc2S3", "space_group": "Fddd", "share_of_atoms": 0.625, "formation_energy_eV_per_atom": -2.197, "structure_is_from": "the Materials Project"}, {"formula": "Bi2S3", "space_group": "Pnma", "share_of_atoms": 0.208, "formation_energy_eV_per_atom": -0.427, "structure_is_from": "the Materials Project"}, {"formula": "Bi", "share_of_atoms": 0.167}], "energy_above_that_mixture_meV_per_atom": 50}, "structure": {"cell": {"a": 3.682, "c": 25.255}, "sites": [["Bi", "3a", 0, 0, 0], ["Sc", "3b", 0, 0, 0.5], ["S", "6c", 0, 0, 0.1101]], "relaxed_in": "r²SCAN", "before_relaxation": {"source": "a calculated one from the Alexandria database", "space_group": "R-3m", "cell": {"a": 3.693, "c": 25.355}, "sites": [["Bi", "3a", 0, 0, 0], ["Sc", "3b", 0, 0, 0.5], ["S", "6c", 0, 0, 0.1101]]}}, "notes_on_the_results": {"notes": ["Through its 6 S, Sc shares edges with 6 Sc. That count leaves out Bi.", "The formation energy is relative to rhombohedral Bi, hcp Sc (ferromagnetic in r²SCAN, unlike the real metal; the moments lower that metal by about 40 meV per Sc atom) and orthorhombic S₈.", "No lower state came from starting with parallel spins."]}, "run_times": {"relaxation_and_ground_state": ["The learned potential PET-MAD, first guess at the structure, which DFT may not use (4 atoms): 12 s on 4 vCPUs (Intel Xeon).", "Our DFT code, r²SCAN single point, 4 runs (4 atoms): from 5 s (432 k-points, light settings) to 7 s (432 k-points, spin-polarised, light settings) on 4 vCPUs (AMD EPYC), summing to 25 s.", "Our DFT code, r²SCAN relaxation (4 atoms, 400 k-points, 4 steps): 7 s on 4 vCPUs (AMD EPYC).", "Our DFT code, r²SCAN relaxation (4 atoms, 2,700 k-points, 5 steps): 12 s on 16 vCPUs (AMD EPYC).", "Our DFT code, r²SCAN single point with band energies (4 atoms, 578 k-points, bands at 267 k-points): 12 s on 4 vCPUs (AMD EPYC).", "Our DFT code, r²SCAN single point with density of states (4 atoms, 1,728 k-points): 14 s on 4 vCPUs (AMD EPYC).", "Our DFT code, r²SCAN+SOC single point with density of states (4 atoms, 1,728 k-points): 10 s on 16 vCPUs (AMD EPYC).", "Together these used 11 vCPU-minutes."]}}